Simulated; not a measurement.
{"formula": "K4La3PuO8", "space_group": "R-3m", "property": "Bader charges", "method": {"name": "r²SCAN+U (U = 1 eV on Pu), with Bader's analysis of the density", "program": "our DFT code", "known_error": "In our tests on over 100 crystals, our DFT code's and VASP's mean charges of an element differed by 0.01 e in the median, and by about 0.3 e at most, in perchlorates, where our DFT code's match a calculation with all the electrons."}, "notes": ["A Bader charge is not an oxidation state: in a salt it's usually smaller, and in an alloy it also counts how the atoms share the space.", "Our own script averages the atoms' charges, and gives any maximum of the density on a bond between two like atoms of a non-metal or metalloid to those atoms.", "The values leave out spin–orbit coupling.", "The remaining notes are on the crystal's structure and ground state.", "With spin–orbit coupling a gap in r²SCAN+U is usually too narrow, so it needn't be nearer the real one than the gap without.", "r²SCAN+U can choose the wrong magnetic order, or give one to a crystal that really has none."], "caution": "The crystal's structure or ground state is in some doubt; see the notes after the results.", "values": {"mean_charges_e": {"K": 0.81, "La": 2.03, "Pu": 2.02, "O": -1.42}, "mean_basin_volumes_Å3": {"K": 19.9, "La": 19.3, "Pu": 19.3, "O": 17.0}}, "structure": {"cell": {"a": 7.379, "c": 18.641}, "sites": [["K", "3a", 0, 0, 0], ["K", "9e", 0.5, 0, 0], ["La", "9d", 0.5, 0, 0.5], ["Pu", "3b", 0, 0, 0.5], ["O", "6c", 0, 0, 0.2311], ["O", "18h", 0.1639, 0.8361, 0.5642]], "relaxed_in": "r²SCAN+U (U = 1 eV on Pu)", "starting_structure": "a calculated one from the Alexandria database"}, "ground_state": {"method": "r²SCAN+U", "program": "our DFT code", "energy_above_hull_meV_per_atom": 2, "magnetic_order": "antiferromagnetic"}, "notes_on_the_results": {"notes": ["The remaining notes are on the crystal's structure and ground state.", "The ground state's moments on plutonium are the spins alone, without the orbital moments that spin–orbit coupling brings. The real moments on plutonium, and their order, may be quite different, or they may vanish.", "The ground state's band edges weren't searched for again with spin–orbit coupling, so its gap with that may be too wide."]}, "run_times": {"this_property": ["Our DFT code, r²SCAN+U single point with Bader charges (32 atoms, 64 k-points, spin-polarised): 1.8 min on 16 vCPUs (Intel Xeon)."]}}